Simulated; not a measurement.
{"property": "core-level binding energies and their shifts (XPS)", "surface": "bare GaAs(110)", "species": "ZrCl4 (zirconium tetrachloride), adsorbed whole. Its Zr is bonded to 2 As and 1 Ga of the surface; 2 of its Cl are each bonded to 1 Ga of the surface.", "structure_from": "r²SCAN+rVV10 in our DFT code relaxed it, after a search with a learned potential. It's the lowest structure found in which the adsorbate stays whole, and its reactions, which may lead lower, weren't searched for. In that functional it lies at -1.24 eV from the clean slab and the free adsorbate.", "series": ["Core levels after adsorption of compounds of Zr on bare GaAs(110), changing the ligands", "Core levels after adsorption of the compounds MCl4 on bare GaAs(110), changing the central atom M", "Core levels after adsorption of ZrCl4 on the bare (110) faces of zinc-blende semiconductors, changing the compound"], "slab": "The slab was cut from the bulk crystal, with 5 atomic layers and a bare, relaxed back. The lowest 2 are held. Here its cell has 30 Ga, 30 As, Zr and 4 Cl in all, on 1.35 nm², which makes 0.74 of the added species per nm².", "definition": "A binding energy is the energy that takes one electron out of that atom's core shell, with the other electrons relaxed and the nuclei held, as in the main line of an X-ray photoelectron spectrum (XPS). It counts from the clean face's vacuum level, with the substrate's own lines held where they are on the clean face, as spectra are aligned in practice. A measured spectrum counts from the sample's Fermi level, and so lies several eV lower, so it's the distances between the lines here, the substrate's included, that compare with one. A shift is this line less the other, so that a positive one is a higher binding energy. Its initial-state part is the change in the depth of the shell's Kohn–Sham level without a hole, and its final-state part is the rest, which is negative where the hole is better screened. Satellites, multiplets and vibrations are left out.", "method": "Plane-wave PAW DFT in VASP 6.6.1, in r²SCAN, HSE06 and PBEsol, all on that one structure, with a cutoff of 450 eV, real-space projectors, Gaussian smearing of 0.05 eV, a shifted 2×2 mesh, and the Coulomb kernel cut off across the vacuum. The PAW files are Ga_d, As_GW, Zr_sv and Cl_GW. Each energy is the difference of two self-consistent total energies, with and without the hole (ΔSCF). The hole is spherical and has no spin, and the rest of the core is frozen. The runs have no spin. The electron leaves the slab. Our own classical correction turns the thin slab, with a hole in every cell, into a thick solid with one hole. It treats the hole as a charge in a layered dielectric (after Komsa and Pasquarello, Phys. Rev. Lett. 110, 095505, 2013), whose permittivity is the slab's own answer to a field in r²SCAN. With a hole the bands' fillings are held, with few or no empty bands, so VASP's warnings of too few bands and of their order are expected. The energy is minimised until a step gains under 3 meV, or for at most 16 steps (twice, if those still gain over 30), in PBEsol from the ground state's orbitals, and then in each other functional from the last one's. That aims at the state which grows out of the ground state, though where the hole pulls an empty level down, electrons can drift into it. HSE06 took one point of that mesh, plus r²SCAN's change from there to the whole mesh. Charges are Bader's, from critic2, and count the hole's own. They're only a rough guide to a shift, since a hole makes its atom's basin swell, and the border between two atoms of one element moves easily. So a species' gain of Bader electrons overstates what the hole draws from the slab, most of all where its atom is bonded to the surface. A bond here is a distance within about 0.4 Å of the sum of two covalent radii.", "scale": "The calculation gives only differences, so each functional is made to match one measured line of each element, which no shift depends on: Zr 3d5/2 at 178.8 eV from the Fermi level in zirconium (as given by the X-Ray Data Booklet), with HSE06 made to match r²SCAN on ZrCl4 gas instead; Cl 2p3/2 at 207.39 eV in HCl gas (as given by Beach, 1985); Ga 2p3/2 at 1116.4 eV from the Fermi level in gallium (as given by the X-Ray Data Booklet), with HSE06 made to match r²SCAN on GaMe3 gas instead; As 3d5/2 at 41.7 eV from the Fermi level in arsenic (as given by the X-Ray Data Booklet), with HSE06 made to match r²SCAN on AsH3 gas instead. ", "known_errors": "Our lab check was on bare and ended faces of Si, Ge, diamond and SiC, small organic molecules on Si and Ge, and bare III–V faces. r²SCAN missed 31 measured shifts between two lines of one element in one sample by 0.12 eV on average, or 25% of their mean size (HSE06 by 0.12 eV and PBEsol by 0.14 eV), and by 0.6 at most, and had the right sign in 24 of the 25 of 0.2 eV or more. It missed 6 distances between lines of unlike elements by 0.17 eV on average, or 0.06% (HSE06 by 0.16 eV and PBEsol by 0.24 eV), and by 0.3 at most. In a change of those from one species or surface to another it missed by 0.23 eV, or 25% of the changes' mean size. That met our own marks. It had no case like this one, with such a species on this sort of substrate, so these values' errors may be larger. A transition metal's own line in a compound is less sure: r²SCAN missed 6 measured shifts of Ti, Cr, Fe and Co between gases by 0.45 eV on average, or 18% (HSE06 by 0.30 eV). The scale of Zr, Ga and As is set in a metallic crystal, and carries over to other materials less well. On such scales r²SCAN's binding energies of gases were off from measurements by -0.1 to +0.1 eV for Sn, -1.2 to -0.3 eV for Ti, -1.1 to -0.3 eV for Cr, +0.3 to +0.4 eV for Fe and +0.2 to +0.9 eV for Co (at most 0.3%), and no other element was tested. A distance between such a line and another element's has that error too, and shifts between like compounds should be surer. On the molecules by which we chose the PAW files, r²SCAN's shifts differed on average from those of all-electron PySCF, whose whole core relaxes, by 0.05 eV for Zr (2%; 4 molecules; 0.05 eV in the final-state part alone), 0.09 eV for Cl (3%; 7 molecules; 0.03 eV in the final-state part alone), 0.04 eV for Ga (2%; 4 molecules; 0.29 eV in the final-state part alone) and 0.07 eV for As (3%; 3 molecules; 0.03 eV in the final-state part alone). In tests on a few insulators and semiconductors, a line moved by 0.03 eV on average and 0.16 at most with the holes twice as far apart, at the same coverage (21 holes, in PBEsol); by 0.03 eV on average and 0.10 at most with a thicker slab (9 holes, in PBEsol); by 0.01 eV on average and 0.08 at most with a finer k-mesh (15 holes, in PBEsol); by 0.03 eV on average and 0.13 at most with a cutoff of 600 eV and exact projectors (9 holes, in r²SCAN). Between our thin slabs of one compound, the distance of the substrate's own lines from each other varies by up to about 0.4 eV (0.7 in SrTiO₃). No shift of a surface species from a free molecule was checked against measurements, and such a one also has the error of the face's vacuum level. The lines are for this coverage, and include the field of the species in the other cells. In three PBEsol tests outside metals, a quarter of the coverage moved a line by 0.14 to 0.37 eV, or 14 to 27% of the species' change to the vacuum level. A line also depends on its structure: bonds 0.02 Å shorter moved one molecule's Hf 4f by 0.22 eV.", "substrate": {"about": "Its own lines are of a hole on one atom near the clean slab's middle, which is only 4 Å under its outermost atoms, moved by their initial-state shifts to the mean of that element's atoms there.", "binding_energy_eV": {"Ga 2p3/2": {"r²SCAN": 1121.82, "HSE06": 1121.84, "PBEsol": 1121.66}, "As 3d5/2": {"r²SCAN": 45.7, "HSE06": 45.74, "PBEsol": 45.76}}, "electronic_permittivity_in_the_slab's_middle_in_r²SCAN": 11.9, "change_of_the_vacuum_level_from_the_clean_face's_in_r²SCAN_eV": 0.48}, "lines": [{"line": "Zr 3d5/2", "atom": "Zr1", "which_is": "Zr in ZrCl4, bonded to 4 Cl, and to 2 As and Ga of the surface", "atoms_like_it_with_itself": 1, "bond_lengths_ang": {"Cl": [2.33, 2.33, 2.47, 2.56], "surface As": [2.98, 2.98], "surface Ga": [3.22]}, "height_over_the_clean_face's_outermost_heavy_atom_ang": 2.1, "doubt": "Its energy was slow to settle, probably as electrons drifted into a level that the hole pulls down. So every functional's value may include some or all of that transfer, and a measured line may be split, or lie higher. ", "binding_energy_eV": {"r²SCAN": 187.07, "HSE06": 187.07, "PBEsol": 186.61}, "shifts": [{"from": "free ZrCl4's Zr bonded to 4 Cl", "eV": {"r²SCAN": -2.28, "HSE06": -2.28, "PBEsol": -2.34}, "initial-state_part_in_r²SCAN_eV": -0.02, "final-state_part_in_r²SCAN_eV": -2.26}], "in_r²SCAN": {"bader_charge_without_and_with_the_hole_e": [2.29, 2.09], "species'_gain_of_bader_electrons_with_the_hole": 0.62, "correction_for_the_hole's_images_already_included_eV": 2.4}}, {"line": "Cl 2p3/2", "atom": "Cl2", "which_is": "Cl in ZrCl4, bonded to Zr, and to Ga of the surface", "atoms_like_it_with_itself": 2, "bond_lengths_ang": {"Zr": [2.56], "surface Ga": [2.45]}, "height_over_the_clean_face's_outermost_heavy_atom_ang": 1.7, "binding_energy_eV": {"r²SCAN": 203.84, "HSE06": 203.83, "PBEsol": 203.82}, "shifts": [{"from": "free ZrCl4's Cl bonded to Zr", "eV": {"r²SCAN": -2.15, "HSE06": -2.19, "PBEsol": -2.19}, "initial-state_part_in_r²SCAN_eV": -0.18, "final-state_part_in_r²SCAN_eV": -1.97}], "in_r²SCAN": {"bader_charge_without_and_with_the_hole_e": [-0.64, 0.01], "species'_gain_of_bader_electrons_with_the_hole": 0.27, "correction_for_the_hole's_images_already_included_eV": 2.4}}, {"line": "Cl 2p3/2", "atom": "Cl3", "which_is": "Cl in ZrCl4, bonded to Zr", "atoms_like_it_with_itself": 2, "bond_lengths_ang": {"Zr": [2.33]}, "height_over_the_clean_face's_outermost_heavy_atom_ang": 3.6, "binding_energy_eV": {"r²SCAN": 203.71, "HSE06": 203.69, "PBEsol": 203.7}, "shifts": [{"from": "free ZrCl4's Cl bonded to Zr", "eV": {"r²SCAN": -2.29, "HSE06": -2.33, "PBEsol": -2.31}, "initial-state_part_in_r²SCAN_eV": -0.61, "final-state_part_in_r²SCAN_eV": -1.68}], "in_r²SCAN": {"bader_charge_without_and_with_the_hole_e": [-0.57, 0.08], "species'_gain_of_bader_electrons_with_the_hole": 0.31, "correction_for_the_hole's_images_already_included_eV": 2.68}}, {"line": "Ga 2p3/2", "atom": "Ga4", "which_is": "surface Ga bonded to 3 As, and to Cl and Zr of the species", "atoms_like_it_with_itself": 1, "bond_lengths_ang": {"As": [2.37, 2.44, 2.44], "species Cl": [2.45], "species Zr": [3.22]}, "height_over_the_clean_face's_outermost_heavy_atom_ang": -0.6, "binding_energy_eV": {"r²SCAN": 1122.11, "HSE06": 1122.13, "PBEsol": 1121.9}, "shifts": [{"from": "the substrate's own line", "eV": {"r²SCAN": 0.29, "HSE06": 0.29, "PBEsol": 0.24}, "initial-state_part_in_r²SCAN_eV": 0.07, "final-state_part_in_r²SCAN_eV": 0.22}], "in_r²SCAN": {"bader_charge_without_and_with_the_hole_e": [0.76, 0.71], "correction_for_the_hole's_images_already_included_eV": 2.21}}, {"line": "As 3d5/2", "atom": "As5", "which_is": "surface As bonded to 3 Ga, and to Zr of the species", "atoms_like_it_with_itself": 2, "bond_lengths_ang": {"Ga": [2.44, 2.44, 2.44], "species Zr": [2.98]}, "height_over_the_clean_face's_outermost_heavy_atom_ang": -0.2, "binding_energy_eV": {"r²SCAN": 45.58, "HSE06": 45.64, "PBEsol": 45.66}, "shifts": [{"from": "the substrate's own line", "eV": {"r²SCAN": -0.11, "HSE06": -0.09, "PBEsol": -0.11}, "initial-state_part_in_r²SCAN_eV": -0.24, "final-state_part_in_r²SCAN_eV": 0.13}], "in_r²SCAN": {"bader_charge_without_and_with_the_hole_e": [-0.79, -0.81], "correction_for_the_hole's_images_already_included_eV": 2.21}}, {"line": "Ga 2p3/2", "atom": "Ga6", "which_is": "surface Ga bonded to 3 As, and to Cl of the species", "atoms_like_it_with_itself": 1, "bond_lengths_ang": {"As": [2.43, 2.44, 2.44], "species Cl": [2.58]}, "height_over_the_clean_face's_outermost_heavy_atom_ang": -0.5, "binding_energy_eV": {"r²SCAN": 1122.04, "HSE06": 1122.06, "PBEsol": 1121.84}, "shifts": [{"from": "the substrate's own line", "eV": {"r²SCAN": 0.22, "HSE06": 0.22, "PBEsol": 0.19}, "initial-state_part_in_r²SCAN_eV": -0.04, "final-state_part_in_r²SCAN_eV": 0.26}], "in_r²SCAN": {"bader_charge_without_and_with_the_hole_e": [0.76, 0.71], "correction_for_the_hole's_images_already_included_eV": 2.16}}], "agreement_of_the_functionals": {"shifts_whose_sign_they_agree_on": 5, "shifts_whose_sign_they_disagree_on": 0, "other_shifts_within_0.1_eV_of_zero_in_one_or_more": 1, "their_mean_span": "0.04 eV, or 3% of the shifts' mean size"}, "clean_face's_top_atoms'_binding_energies_in_r²SCAN_eV": ["As bonded to 3 Ga, 0.0 Å deep: 45.49", "Ga bonded to 3 As, 0.7 Å deep: 1122.11"], "structure": {"about": "In Å, with z along the outward normal. The atoms with lines are numbered, and the rest of the species and the slab's nearest atoms follow.", "cell_ang": [[11.98, 0.0, 0.0], [0.0, 11.295, 0.0], [0.0, 0.0, 23.0]], "atoms": ["Zr1 0.00 0.00 0.00", "Cl2 0.00 -2.53 -0.37", "Cl3 1.80 -0.01 1.48", "Ga4 0.00 -1.76 -2.70", "As5 -1.94 -0.35 -2.24", "Ga6 0.00 4.02 -2.55", "Cl 0.00 2.41 -0.53", "Cl -1.80 -0.01 1.48", "As 0.00 -3.43 -4.38", "As 0.00 2.38 -4.34", "Ga -1.97 0.96 -4.30", "Ga -4.02 -1.52 -2.68", "As 2.00 5.33 -2.04", "As 1.94 -0.35 -2.24", "As -2.00 5.33 -2.04", "Ga -2.01 -4.81 -4.21", "Ga 2.01 -4.81 -4.21"]}, "run_times": ["the ground state of a slab in VASP, in PBEsol and then r²SCAN, with its answer to a field (65 atoms): 618 s on 16 vCPUs (AMD EPYC).", "the ground state of a slab in VASP, in PBEsol and then r²SCAN and then HSE06 (65 atoms): 1,515 s on 16 vCPUs (AMD EPYC).", "a core hole of a slab in VASP, in PBEsol and then r²SCAN, 6 runs (65 atoms): 367 to 598 s each on 16 vCPUs (AMD EPYC).", "a core hole of a slab in VASP, in PBEsol and then r²SCAN and then HSE06, 6 runs (65 atoms): 701 to 1,613 s each on 16 vCPUs (AMD EPYC, Intel Xeon)."]}